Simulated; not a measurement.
{"formula": "SrRu2O8", "space_group": "C2/c", "property": "Mössbauer parameters", "of": {"nucleus": "99Ru"}, "method": {"name": "r²SCAN", "program": "dft", "known_error": "In our tests its isomer shifts missed 11 measured ones by 0.06 mm/s on average, of a range of 1.9."}, "notes": ["The parameters are for atoms at rest. Velocities are for the γ ray of 89.4 keV. The coupling is eQVzz, for the excited level's tabulated quadrupole moment Q of +231 mb (Stone, IAEA, INDC(NDS)-0833, 2021).", "The hyperfine field rests on the calculated magnetic order, leaves out its orbital and dipolar parts, which can be as large, and isn't given as a value. In our tests on two oxides, with parallel spins, it was 0.9 and 2.9 times the measured one.", "The isomer shift is against Ru metal, from the density at the nucleus by a straight line that is fitted to the measured shifts of 11 sites. Four of those are complex ions, which we calculated in salts of our own choice. We haven't compared this nucleus's calculated couplings with measured ones.", "The gradients are those of the magnetic state, whose order, uneven filling of the orbitals or slight distortion can give a site a gradient or an asymmetry that the structure's symmetry forbids.", "The gradient at Ru depends on how its open d shell is filled, which spin–orbit coupling, left out here, can change. In our tests on four salts of Fe with nearly degenerate d orbitals, the splittings were mostly 1.6 to 3 times too large.", "The remaining notes are on the crystal's structure and ground state.", "Without a U, r²SCAN can turn an insulating oxide or halide with moments into a metal.", "r²SCAN can give a metal moments that are too large, or that the real one lacks, and can choose the wrong order."], "caution": "The crystal's structure or ground state is in some doubt; see the notes after the results.", "structure": {"cell": {"a": 12.628, "b": 5.443, "c": 10.252, "beta": 108.81}, "sites": [["Sr", "4e", 0, 0.0414, 0.25], ["Ru", "8f", 0.1596, 0.4859, 0.5627], ["O", "8f", 0.0821, 0.4746, 0.3899], ["O", "8f", 0.1221, 0.2439, 0.6459], ["O", "8f", 0.1257, 0.2484, 0.1305], ["O", "8f", 0.1996, 0.0138, 0.4203]], "relaxed_in": "r²SCAN", "starting_structure": "a calculated one from the Alexandria database"}, "values": {"sites": {"Ru": {"isomer_shift_mm_per_s": 0.75, "quadrupole_coupling_mm_per_s": 0.25, "Vzz_1e21_V_per_m2": 3.22, "asymmetry": 0.69, "Vzz_axis": "at 46° to its shortest bond (to O)", "contact_hyperfine_field_T": null}}}, "ground_state": {"method": "r²SCAN", "program": "dft", "energy_above_hull_meV_per_atom": 95, "magnetic_order": "ferromagnetic"}, "notes_on_the_results": {"notes": ["At Ru the calculation gives a contact hyperfine field of −17.5 T, counted as positive along the crystal's net spin moment.", "By Löwdin's projections, Ru's d orbitals hold 5.85 electrons, and dxy + dx²−y² − (dxz + dyz)/2 − dz² is +0.06, with z along the axis of Vzz. These counts move charge from anions to cations, so they compare only between sites with like neighbours, and to about 0.03 electron. A positive imbalance makes Vzz more positive, but uneven p orbitals, which aren't counted, often outweigh it.", "The remaining notes are on the crystal's structure and ground state.", "The ground state leaves out spin–orbit coupling, which is strong on Ru, and can change or remove the moments, and with them the order and any gap."]}, "run_times": {"this_property": ["r²SCAN single point with electric field gradients, 2 runs (22 atoms, spin-polarised): 50 s (288 k-points) and 1.9 min (576 k-points) on 16 vCPUs (AMD EPYC).", "r²SCAN single point (22 atoms, 288 k-points, spin-polarised): 79 s on 16 vCPUs (AMD EPYC).", "Together these used 65 vCPU-minutes."]}}